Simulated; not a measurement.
{"formula": "Sn2H3CPO3Cl2", "space_group": "P-1", "property": "lattice thermal conductivity", "of": {"temperature_K": 600}, "method": {"name": "the phonons' Boltzmann equation with three-phonon, four-phonon and isotope scattering, and wave-like tunnelling between branches, on forces from r²SCAN+rVV10", "program": "The DFT code, phono3py 4.13 and FourPhonon 1.3, with our own scripts for the force constants", "known_error": "In our tests near 300 K, some in PBEsol, crystals that were too anharmonic for this method or had imaginary modes came out at 0.3 to 4 times the measured value."}, "notes": ["An element's sites are numbered in the order in which the structure lists them.", "Wavevectors q are in the reciprocal axes of the conventional cell.", "The values leave out spin–orbit coupling.", "The remaining notes are on the crystal's structure and ground state.", "The gap in r²SCAN+rVV10 is typically 20 to 30% too narrow, by our tests."], "caution": "Some of these results are doubtful; see the notes after them.", "values": {"conductivity_W_per_m_K": null}, "structure": {"cell": {"a": 4.698, "b": 6.06, "c": 13.56, "alpha": 80.92, "beta": 88.99, "gamma": 89.78}, "sites": [["Sn", "2i", 0.1853, 0.4382, 0.3664], ["Sn", "2i", 0.2114, 0.7573, 0.0688], ["H", "2i", 0.0296, 0.9669, 0.7137], ["H", "2i", 0.3541, -0.0123, 0.6431], ["H", "2i", 0.3454, 0.8453, 0.7696], ["C", "2i", 0.2602, 0.9843, 0.7174], ["P", "2i", 0.3293, 0.2406, 0.7602], ["O", "2i", 0.2052, 0.2334, 0.866], ["O", "2i", 0.2201, 0.436, 0.685], ["O", "2i", 0.3428, 0.7265, 0.2318], ["Cl", "2i", 0.2094, 0.333, 0.1029], ["Cl", "2i", 0.2203, 0.749, 0.4703]], "relaxed_in": "r²SCAN+rVV10", "starting_structure": "a measured one from the Crystallography Open Database"}, "ground_state": {"method": "r²SCAN+rVV10", "program": "dft", "energy_above_hull_meV_per_atom": 0, "magnetic_order": "none"}, "notes_on_the_results": {"notes": ["The conductivity isn't settled, since the calculation gives its phonons a mean width of 40.4% of their frequencies, counting none as over 100%, which is too wide for the method, whose limit is 8%. That width may be the method's error, since the crystal has stiff bonds, with phonons up to 3137 cm⁻¹, and where such bonds swing, as in a molecular ion, this method can overstate four-phonon scattering. Without four-phonon scattering, whose calculated rates are unsure once they are so high, the mean width would be 7.5%. The fitted force constants give no imaginary phonon.", "Much of the heat would pass by tunnelling between modes, which this method overestimates in a crystal of weakly bound layers, chains or molecules. The solution itself came to 1.30 W/(m K), as a mean over directions. That and the figures below may be far off, and count as no values. In our tests, crystals that were too anharmonic mostly came out at 0.4 to 0.9 times their measured conductivities, but CuI at 4 times. The force constants were fitted to the forces in 142 randomly displaced supercells, with Born charges found by perturbation theory with r²SCAN.", "By direction, the solution came to 1.54 W/(m K) along a, 0.82 along b and 1.45 along c, and its principal values are 0.72, 1.56 and 1.62. The lowest lies 20° from b. The lowest isn't settled, since much of it is tunnelling between modes, which this method overestimates across weakly bound layers or chains. The middle principal value, 1.56, may be too high, since 85% of it is tunnelling between modes, which this method overestimates across weakly bound chains or molecules.", "The heat capacity is 2.08 MJ/(m³ K). In displacements as large as classical thermal motion's, the cubic forces are 23% of the harmonic ones. The strongest bonds set that figure, which says little of a loosely held atom. Over all the modes, most of which carry little heat, the phonons' widths are on average 40.4% of their frequencies, and would be 7.5% without four-phonon scattering. Four-phonon collisions make 40% of the scattering of those that carry the heat.", "Half of the heat is carried by phonons below 26 cm⁻¹, and nine tenths below 83, in a spectrum that reaches 3137 and whose widest gap runs from 1439 to 3031. Half is carried by free paths of over 4.4 nm, in modes that hold 0.41% of the heat capacity. Half is carried by phonons that are faster than 1.7 km/s, and half by those that live longer than 2.6 ps. These medians follow whichever modes still carry the heat, so more scattering can raise them.", "By frequency, in steps of 50 cm⁻¹ from zero, the shares of the heat are 81, 10, 2, 1, 0 and 1%, with 5% above 300. By branch, counted from the lowest at each wavevector, the first 6 carry 23, 23, 24, 7, 5 and 3%, and the other 66 together 15%.", "These are the 8 modes with the largest shares of the heat on this mesh of 231 wavevectors, each with its number of equivalent wavevectors, its frequency, speed and lifetime, and their joint share: branch 3 at q = (1/11, 0, 0), ×2, 23 cm⁻¹, 3.5 km/s, 6.3 ps, 6.0%; branch 3 at q = (0, 0, 1/3), ×2, 25 cm⁻¹, 2.5 km/s, 6.1 ps, 4.4%; branch 2 at q = (0, 1/7, 0), ×2, 14 cm⁻¹, 2.1 km/s, 9.1 ps, 4.3%; branch 3 at q = (0, 1/7, 0), ×2, 19 cm⁻¹, 2.5 km/s, 5.9 ps, 3.8%; branch 1 at q = (1/11, 0, 0), ×2, 11 cm⁻¹, 1.7 km/s, 12 ps, 2.8%; branch 1 at q = (0, 1/7, 0), ×2, 13 cm⁻¹, 1.8 km/s, 8.1 ps, 2.8%; branch 3 at q = (1/11, −1/7, 0), ×2, 28 cm⁻¹, 2.9 km/s, 3.7 ps, 2.6%; branch 2 at q = (1/11, 0, 0), ×2, 14 cm⁻¹, 2.2 km/s, 6.5 ps, 2.5%. The modes nearest Γ also stand for the longer waves that the mesh misses, so their shares, and those of the lowest frequencies, depend on the mesh. The four-phonon rates are sampled at random, so the lifetime and share of a mode that is scattered mostly that way can be far off.", "It would be 13% higher without four-phonon scattering, the same with one isotope of each element, and the same by relaxation times, which treat every collision as resisting the flow. Tunnelling between modes gives 87% of it, or 1.1 W/(m K), which is left out of the shares of the heat above. Our own correction for the longest sound waves, which phono3py's mesh samples poorly, gives 3% of the conductivity. In grains of 100 nm, whose walls scatter every phonon, it is 1.29 W/(m K), or 99% as much. That includes 1.1 W/(m K) of tunnelling, which was calculated again with the walls' scattering added to the modes' widths. Of the heat in those grains, tunnelling aside, half is carried below 28 cm⁻¹ and nine tenths below 91, and the lowest three branches carry 68%. Tunnelling isn't calculated again for the mean values without four-phonon scattering and with one isotope of each element, but is held at 1.1 W/(m K).", "By the fitted force constants, the lowest optical mode at Γ is 38 cm⁻¹, moving the atoms mostly along a, with 74% of its kinetic energy on Sn (43% on Sn1 and 31% on Sn2) and 14% on O; and the lowest mode of the waves that double the cell, at q = (0, 0, 1/2), is 17 cm⁻¹, moving the atoms mostly along b, with 60% of its kinetic energy on Sn (46% on Sn2 and 14% on Sn1), 15% on Cl (13% on Cl1) and 13% on O. Under 40 cm⁻¹ the fit can be off by tens of cm⁻¹, and can hide a weak instability. A mode can be low because its atoms are heavy, so these shares needn't show which atom is held most loosely.", "At 600 K its phonons are strongly damped. Heat then also shifts their frequencies, which is left out, and can change the value by a third or more. The widths and the four-phonon share may be too high, and the conductivity too low, since the crystal has stiff bonds, with phonons up to 3137 cm⁻¹, and where such bonds swing, as in a molecular ion, this method can overstate four-phonon scattering. Hydrogen's zero-point motion is large, and its effect on the force constants is left out. In our test, r²SCAN gave LiH 1.5 times its measured conductivity, and NaH 3 times a pressed pellet's.", "A separate calculation of its harmonic spectrum, by frozen waves, found no imaginary mode at its own wavevectors."]}, "run_times": {"this_property": ["Drawing of randomly displaced supercells: 4 s on 4 vCPUs (AMD EPYC).", "r²SCAN+rVV10 single point, 146 runs: from 6 s (72 atoms, 2 k-points) to 27 s (120 atoms, 3 k-points) on 16 vCPUs, summing to 28 min.", "r²SCAN DFPT permittivity and Born charges with their ground state (24 atoms, 32 k-points, further k-points of its own for the field's response): 33 s on 16 vCPUs (Intel Xeon).", "phono3py and FourPhonon, phonon Boltzmann transport with three-phonon scattering and randomly sampled four-phonon processes, after a fit of force constants to given forces (24 atoms, 231 three-phonon q-points): 23 min on 16 vCPUs (Intel Xeon).", "Together these used 14 vCPU-hours."]}}